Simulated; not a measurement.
{"formula": "Ru2TaSn", "space_group": "I4/mmm", "property": "plasma frequency and Fermi velocity", "method": {"name": "r²SCAN", "program": "The DFT code and BoltzTraP2 26.3.1", "known_error": "In our tests on 28 metals, its plasma frequencies missed the measured ones by 13% in the median and were mostly too high, most of all in the magnets Fe and FeSn, at 1.7 and 2.6 times the measured."}, "notes": ["BoltzTraP2 interpolated the bands from 288 irreducible k-points. The sums over the Fermi surface are at 300 K, without spin–orbit coupling. The plasma frequency is Drude's, unscreened. All electrons are taken to have one mean free path λ, which isn't calculated. Correlations that make electrons heavier are left out."], "caution": "Some of these results are doubtful; see the notes after them.", "values": {"plasma_frequency_eV": 4.07, "rms_fermi_velocity_1e5_m_per_s": 5.52, "resistivity_times_mean_free_path_1e-16_ohm_m2": 16.5, "lowest_plasma_frequency_eV": 1.68, "highest_plasma_frequency_eV": 6.64, "resistivity_times_mean_free_path_along_best_axis_1e-16_ohm_m2": 6.22, "resistivity_times_mean_free_path_along_worst_axis_1e-16_ohm_m2": 97.0}, "structure": {"cell": {"a": 4.294, "c": 6.925}, "sites": [["Ru", "4d", 0, 0.5, 0.25], ["Ta", "2a", 0, 0, 0], ["Sn", "2b", 0, 0, 0.5]], "relaxed_in": "r²SCAN", "starting_structure": "a calculated one from the Open Quantum Materials Database"}, "ground_state": {"method": "r²SCAN", "program": "dft", "energy_above_hull_meV_per_atom": 0, "magnetic_order": "none"}, "notes_on_the_results": {"notes": ["The plasma frequency is 1.68 eV in the ab plane and 6.64 along c, with a root mean square of 4.07. On their own k-mesh, these sums have 0.33 states per eV and atom at the Fermi level.", "The resistivity times λ is 97.0 × 10⁻¹⁶ Ω m² in the ab plane and 6.22 along c, with a harmonic mean of 16.5.", "Its free electrons move almost only along one direction. Such a metal often opens a gap by a Peierls distortion, which needs a larger cell or less symmetry than the relaxation allows."]}, "run_times": {"this_property": ["r²SCAN single point with band energies, 3 runs (4 atoms, 9×9×9 k-mesh): from 8 s (bands at 114 k-points) to 13 s (bands at 320 k-points) on 4 vCPUs (AMD EPYC), summing to 32 s.", "BoltzTraP2, band interpolation and Boltzmann transport, 2 runs (4 atoms, 5 bands): 7 s (288 irreducible k-points) and 8 s (114 irreducible k-points) on 4 vCPUs (AMD EPYC).", "Together these used 3.1 vCPU-minutes."]}}